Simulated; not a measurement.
{"formula": "Sr2Pd4PtGe3", "space_group": "P-4m2", "property": "electric field gradients and quadrupole couplings", "method": {"name": "r²SCAN", "program": "our DFT code", "known_error": "These runs use's own PAW data, which differ from the ground state's."}, "notes": ["The gradients are for atoms at rest. Vzz is the tensor's principal value of largest size. A coupling is the size of eQVzz/h, for the isotope's tabulated quadrupole moment Q (Stone, IAEA, INDC(NDS)-0833, 2021). A site's number counts its element's sites in the structure's order.", "Spin–orbit coupling is left out, which can move the gradients at and beside Pt. In our tests it moved some heavy elements' by next to nothing, and Bi's in Bi₂Se₃ by over half.", "We haven't compared a gradient at Pt with measurement, so the known error doesn't cover it."], "caution": "Some of these results are doubtful; see the notes after them.", "structure": {"cell": {"a": 4.365, "c": 10.381}, "sites": [["Sr", "2g", 0, 0.5, 0.258], ["Pd", "1a", 0, 0, 0], ["Pd", "1b", 0.5, 0.5, 0], ["Pd", "2g", 0, 0.5, 0.6448], ["Pt", "1c", 0.5, 0.5, 0.5], ["Ge", "1d", 0, 0, 0.5], ["Ge", "2g", 0, 0.5, 0.8801]], "relaxed_in": "r²SCAN", "starting_structure": "a calculated one from the Alexandria database"}, "values": {"sites": {"Sr": {"Vzz_1e21_V_per_m2": -0.97, "asymmetry": 0.63, "isotope": "87Sr", "quadrupole_coupling_size_MHz": 7.13, "highest_NQR_line_MHz": 1.15}, "Pd1": {"Vzz_1e21_V_per_m2": 4.98, "asymmetry": 0.0, "isotope": "105Pd", "quadrupole_coupling_size_MHz": 79.5, "highest_NQR_line_MHz": 23.9}, "Pd2": {"Vzz_1e21_V_per_m2": 5.46, "asymmetry": 0.0, "isotope": "105Pd", "quadrupole_coupling_size_MHz": 87.2, "highest_NQR_line_MHz": 26.2}, "Pd3": {"Vzz_1e21_V_per_m2": 3.23, "asymmetry": 0.03, "isotope": "105Pd", "quadrupole_coupling_size_MHz": 51.6, "highest_NQR_line_MHz": 15.5}, "Pt": {"Vzz_1e21_V_per_m2": -0.37, "asymmetry": 0.0, "Vzz_axis": "along c"}, "Ge1": {"Vzz_1e21_V_per_m2": -8.5, "asymmetry": 0.0, "isotope": "73Ge", "quadrupole_coupling_size_MHz": 40.3, "highest_NQR_line_MHz": 6.71}, "Ge2": {"Vzz_1e21_V_per_m2": -3.25, "asymmetry": 0.27, "isotope": "73Ge", "quadrupole_coupling_size_MHz": 15.4, "highest_NQR_line_MHz": 2.55}}}, "ground_state": {"method": "r²SCAN", "program": "our DFT code", "energy_above_hull_meV_per_atom": 112, "magnetic_order": "none"}, "notes_on_the_results": {"notes": ["By Löwdin's projections in our DFT code, Pt's d orbitals hold 9.13 electrons, and dxy + dx²−y² − (dxz + dyz)/2 − dz² is −0.07, with z along the axis of Vzz. These counts move charge from anions to cations, so they compare only between sites with like neighbours, and to about 0.03 electron. A positive imbalance makes Vzz more positive, but uneven p orbitals, which aren't counted, often outweigh it.", "The gradient at Pd1, Pd2, Pd3 and Pt is what is left of large parts that cancel. In our repeats of gradients over 0.3 × 10²¹ V/m² that passed our other checks, our DFT code's and VASP's sizes differed by over a quarter at 3 of 36 sites of Pd.", "At Sr, Pd1, Pd2, Pd3, Ge1 and Ge2, a coarser mesh of k-points may change the gradient by up to a quarter, or by 0.04 × 10²¹ V/m² where it is small."]}, "run_times": {"this_property": ["Our DFT code, r²SCAN single point with electric field gradients (10 atoms, 1,960 k-points): 2.0 min on 4 vCPUs (Intel Xeon).", "Our DFT code, r²SCAN single point with electric field gradients on a coarser k-mesh as a check (10 atoms, 968 k-points): 99 s on 4 vCPUs (Intel Xeon).", "Our DFT code, r²SCAN single point (10 atoms, 432 k-points): 40 s on 4 vCPUs (AMD EPYC).", "Together these used 17 vCPU-minutes."]}}